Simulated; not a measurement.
{"formula": "Rb4MnF6", "space_group": "R-3c", "property": "refractive index and optical absorption", "method": {"name": "r²SCAN+U by independent particles, moved to HSE06's gap, without excitons, local fields, phonons or spin–orbit coupling", "program": "dft", "known_error": "We have no test on magnets, and in our tests on 54 other crystals with direct gaps over 1.2 eV, it missed the refractive index measured below the gap by 3% on average."}, "notes": ["In a magnet one shift for all transitions is crude, and those within an ion's own shell, which colour many such crystals, are missing.", "The onsets share the error of HSE06's gap. We have no test on such salts of divalent manganese, and in our tests on ten ionic halides without moments, to which it gave 4 to 6 eV, HSE06 was 1.1 to 2.6 eV narrower than the measured band gap.", "The remaining notes are on the crystal's structure and ground state.", "In our tests on five chlorides and bromides, the gap in r²SCAN with a U was up to 1.5 eV too narrow. We have tested no fluoride, whose gap may be several eV too narrow.", "r²SCAN+U can choose the wrong magnetic order, or give one to a crystal that really has none."], "caution": "Some of these results are doubtful; see the notes after them.", "structure": {"cell": {"a": 10.542, "c": 13.329}, "sites": [["Rb", "6a", 0, 0, 0.25], ["Rb", "18e", 0.3645, 0, 0.25], ["Mn", "6b", 0, 0, 0], ["F", "36f", 0.0214, 0.1752, 0.4067]], "relaxed_in": "r²SCAN+U (U = 1.7 eV on Mn)", "starting_structure": "a calculated one from the Alexandria database"}, "values": {"refractive_index_at_long_wavelengths": 1.46, "electronic_permittivity": 2.12, "refractive_index_at_589_nm": 1.46, "refractive_index_at_589_nm_by_polarisation": {"across c": 1.46, "along c": 1.47}, "birefringence_at_long_wavelengths": 0.004, "birefringence_at_589_nm": 0.004, "abbe_number": 85, "onset_of_direct_absorption_at_1_per_μm_eV": 6.33, "onset_above_band_gap_eV": 1.67, "onset_of_direct_absorption_at_10_per_μm_eV": 8.26, "direct_absorption_at_589_nm_per_μm": 0, "efficiency_of_an_ideal_solar_cell_0.5_μm_thick_by_direct_absorption_percent": 0.0}, "ground_state": {"method": "r²SCAN+U", "program": "dft", "energy_above_hull_meV_per_atom": 16, "magnetic_order": "ferromagnetic", "kind_of_order_is_decided_in_this_method": false}, "notes_on_the_results": {"notes": ["Every transition is moved up by 1.01 eV, which makes the least direct gap 4.69 eV, as in HSE06. The band gap in HSE06 is 4.66 eV, and without phonons nothing is absorbed between the two.", "The transition across r²SCAN+U's least direct gap, at Γ, is forbidden or nearly so: its Kane energy 2|p|²/m is under 0.01 eV. The first transition at that point whose mean Kane energy is 1 eV or more lies 2.82 eV higher.", "Direct absorption that is under 1 per μm, but can still matter in a thick piece, begins at the least direct gap of 4.69 eV.", "Some polarisation reaches 1 per μm at 6.32 eV, but from 6.45 to 6.71 eV none does, and only at 6.77 eV do they all. By axis, it is first reached at 6.32 eV across c and 6.77 eV along c. In between, the strongest absorption falls back to 0.51 per μm, at 6.53 eV.", "Up to 12 eV, the mean ε₂, smoothed by 0.1 eV, has peaks of 1.0 at 9.9 eV and 1.4 at 10.8 eV.", "A weaker band lies below the main absorption, and the onset at 1 per μm may be either's.", "The remaining notes are on the crystal's structure and ground state.", "The magnetic order is undecided, since the lowest states are too close to rank with confidence.", "The gap depends on the order: in r²SCAN+U and on the same k-points, another state, with opposed spins and no net moment, has a gap that is 0.10 eV wider."]}, "run_times": {"this_property": ["HSE06 single point with band energies (22 atoms, 3×3×3 k-mesh, bands at 3 k-points, spin-polarised): 2.0 min on 16 vCPUs (Intel Xeon).", "r²SCAN+U single point with independent-particle optics (22 atoms, 108 k-points, 191 bands, k·p interpolation between the k-points, spin-polarised): 83 s on 16 vCPUs (Intel Xeon).", "r²SCAN+U single point with independent-particle optics (22 atoms, 108 k-points, 1 k-point for the optics, 54 empty bands, spin-polarised): 59 s on 16 vCPUs (Intel Xeon).", "Together these used 69 vCPU-minutes."]}}